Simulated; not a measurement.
{"formula": "BaPt2Sb2", "space_group": "C2/m", "property": "surface energy and work function", "of": {"face": "(1 1 -1)", "termination": "half a plane of Ba, with Pt at 0.93 Å beneath it as cut"}, "method": {"name": "r²SCAN on a slab", "program": "dft"}, "notes": ["The cut leaves half of one plane on each side, and a face that ends in a whole plane can have very different values.", "The cut breaks 18.1 Ba–Pt (3.37 to 3.71 Å), 10.8 Ba–Sb (3.54 to 3.66 Å), 7.2 Pt–Sb (2.71 to 2.72 Å) and 1.8 Pt–Pt (2.90 Å) bonds per nm², for the two new faces together.", "The slab is bare and stoichiometric. A learned potential (PET-OMat) chose its cut and starting positions, from which r²SCAN relaxed it.", "The values leave out spin–orbit coupling."], "caution": "Some of these results are doubtful; see the notes after them.", "values": {"surface_energy_J_per_m2": null, "work_function_eV": null}, "structure": {"cell": {"a": 6.792, "b": 6.809, "c": 10.544, "beta": 91.49}, "sites": [["Ba", "4i", 0.2452, 0, 0.2459], ["Pt", "4g", 0, 0.2126, 0], ["Pt", "4i", 0.2532, 0, 0.6198], ["Sb", "4h", 0, 0.2502, 0.5], ["Sb", "4i", 0.2769, 0, 0.8805]], "relaxed_in": "r²SCAN", "starting_structure": "a calculated one from the Open Quantum Materials Database", "slab": {"atoms": 30, "thickness_A": 13.2, "surface_cell": {"a": 4.81, "b": 11.51, "gamma": 91.0}}}, "ground_state": {"method": "r²SCAN", "program": "dft", "energy_above_hull_meV_per_atom": 0, "magnetic_order": "none"}, "notes_on_the_results": {"notes": ["More than 3.5 Å below the face, neighbouring atoms move 0.7 Å against each other as the slab relaxes, so it may no longer be a piece of this crystal. So its figures are unreliable, and none is given as a value."], "on_the_method": {"known_error": "None applies, since it gives no value."}}, "run_times": {"this_property": ["The learned potential PET-OMat, first guess at the structure, which DFT may not use (10 atoms): 8 s on 4 vCPUs (AMD EPYC).", "The learned potential PET-OMat, screening and relaxations of candidate slabs, 4 runs (at most 112 atoms): from 26 s (1 face) to 5.3 min (14 faces) on 16 vCPUs, summing to 7.7 min.", "r²SCAN relaxation in a fixed cell, 7 runs (cell with vacuum): from 50 s (10 atoms, 64 k-points, 4 steps) to 2.9 min (60 atoms, 12 k-points, 10 steps) on 16 vCPUs (AMD EPYC), summing to 11 min.", "r²SCAN single point, 12 runs: from 28 s (10 atoms, 144 k-points, cell with vacuum) to 3.2 min (60 atoms, 30 k-points, cell with vacuum) on 16 vCPUs (AMD EPYC), summing to 16 min.", "Together these used 9.4 vCPU-hours.", "These runs were for 7 cuts of its faces together."]}}